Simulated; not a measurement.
{"molecule": "GeHEt", "what": "The cross section and rate for the ionisation of ethylhydridogermanium by electrons, with its polarisability, in the gas", "formula": "C2H6Ge", "ligands": {"Et": "ethyl"}, "about": "Each species is calculated as one molecule in vacuum, in its lowest form found. Molecules are chosen to fill series, and some have never been made.", "series": ["The ions of MHEt, in the gas", "The ions of GeEtX, in the gas", "The ions of GeHX, in the gas", "The ions of GeHₙEt, in the gas", "The ions of GeH₂₋ₙEtₙ, in the gas", "The ions of GeHEtₙ, in the gas"], "method": {"structure": "The lowest form found of the neutral, a singlet, from starts that the learned potential OrbMol-v2 proposed. It was relaxed in ωB97X-D3(BJ), in PySCF.", "cross_section": "The binary-encounter-Bethe (BEB) model of Kim and Rudd (Phys. Rev. A 50, 3954), a formula with no fitted constant, on the binding and kinetic energies of Hartree–Fock orbitals from PySCF 2.15.1. Those are in def2-TZVP. The level with the largest share (96%) of the orbital that ωB97X-D3(BJ)'s ion lacks is moved to ωB97M-V's vertical ionisation energy, as is any that lies above that, and the others keep Hartree–Fock's energies, which are often too deep. The rates depend strongly on those levels, so they're rougher than the peak. It's the total over all the ions that a collision gives, but leaves out excitation followed by autoionisation. Orbitals of like energies are listed together. Atoms beyond Ne have that basis uncontracted, and SBKJC core potentials, after Huo and Kim (Chem. Phys. Lett. 319, 576). Ionisation from those cores is left out.", "on_G₀W₀'s_levels": "The same sum, on ωB97X-D3(BJ)'s orbitals in that basis, with their binding energies from PySCF's G₀W₀ (density-fitted, by analytic continuation), and with no level moved. Each estimates a band of the photoelectron spectrum, without spin–orbit coupling, though beyond about 20 eV a real band often breaks up into satellites. Levels that DFT puts deeper than 40 eV only keep DFT's energies, and are marked so. A level's make-up is Löwdin's, in the free atoms' orbitals.", "dipole_and_polarisability": "ωB97M-V without its VV10 term, in PySCF, with all electrons in x2c-TZVPPall and diffuse functions. The polarisability is the electronic part alone, from the dipole in small static fields."}, "checks_against_measurements": ["On 13 measured peak cross sections of main-group molecules (etchants, CO2 and halides of Si, Ga, Ge and Sn), BEB on Hartree–Fock's levels is off by a mean of 1.54 Å² (20.6%), and it misses the limits that were set beforehand (20% in values, 50% in their differences, and 85% of those with the right sign). Its mean signed error is -9.8%, and its largest is 3.71 Å². Its differences between related molecules are 38% off, and 10 of the 11 that are clearly not zero have the right sign. On those 13, BEB on G₀W₀'s levels is off by 22.7%, and misses the limits too. On 7 more (alcohols, oxides of nitrogen and C2H2), which are too few to judge, the two are off by 12.5% and 20.6%, or 16.1% and 19.5% with a rough value for SiMe4.", "The rates, and the cross sections away from the peak, aren't checked.", "On 240 measured photoelectron bands up to 20 eV, of 50 small closed-shell molecules with no metal (matched in order), G₀W₀ is off by a mean of 0.24 eV (1.6%) and at most 1.0 eV, which passes the limit of 3% that was set beforehand. On 58 measured first bands of closed shells, many with heavy atoms, G₀W₀ is off by a mean of 0.15 eV (1.3%) and at most 0.5 eV, which passes the limit of 3% that was set beforehand. Radicals' aren't checked.", "On 16 measured polarisabilities (of hydrides, halides, three metallocenes and OsO4), ωB97M-V is off by a mean of 0.31 Å³ (3.6%), which passes the limit of 6% that was set beforehand, as do its trends. It had no case like this one, so this counts as unchecked."], "vertical_ionisation_energy_eV": {"ωB97M-V": 8.55, "PBE0-D3(BJ)": 8.47, "r²SCAN-D4": 8.45, "B2GP-PLYP-D3(BJ)": 8.54, "CCSD(T)": 8.69}, "Hartree–Fock_orbitals_[binding_eV,kinetic_eV,electrons]": [[8.6, 15.6, 2, "moved to the ionisation energy"], [11.0, 21.8, 2], [13.4, 27.5, 2], [13.9, 30.3, 2], [15.4, 24.3, 2], [16.4, 23.8, 2], [17.7, 14.7, 2], [22.9, 31.5, 2], [27.7, 33.7, 2], [305.2, 435.9, 4]], "BEB_cross_section_Å²": {"10 eV": 0.418, "12 eV": 1.1, "15 eV": 2.32, "20 eV": 4.63, "30 eV": 7.71, "50 eV": 9.82, "70 eV": 9.98, "100 eV": 9.38, "200 eV": 7.08, "500 eV": 3.99, "1000 eV": 2.38}, "its_peak": {"eV": 63, "Å²": 10.0}, "BEB_rate_coefficient_for_Maxwellian_electrons_m³_per_s": {"kT = 2 eV": {"value": 5.4e-16, "with_the_methods'_highest_and_lowest_ionisation_energies": [5e-16, 5.8e-16]}, "kT = 3 eV": {"value": 3.4e-15, "with_the_methods'_highest_and_lowest_ionisation_energies": [3.3e-15, 3.6e-15]}, "kT = 5 eV": {"value": 1.8e-14, "with_the_methods'_highest_and_lowest_ionisation_energies": [1.8e-14, 1.9e-14]}, "kT = 10 eV": {"value": 8.1e-14, "with_the_methods'_highest_and_lowest_ionisation_energies": [8e-14, 8.2e-14]}}, "on_G₀W₀'s_levels": {"G₀W₀_levels_[binding_eV,kinetic_eV,electrons,make-up]": [[8.7, 16.8, 2, "52% Ge 4p"], [10.6, 22.1, 2, "35% H 1s, 33% C 2p"], [12.7, 28.1, 2, "52% C 2p, 46% H 1s"], [13.1, 30.8, 2, "69% C 2p, 24% H 1s"], [14.5, 25.0, 2, "57% C 2p, 30% H 1s"], [15.4, 24.2, 2, "64% C 2p, 31% H 1s"], [16.4, 15.1, 2, "46% Ge 4s, 29% C 2p"], [20.5, 31.6, 2, "36% C 2s, 34% H 1s"], [24.2, 34.3, 2, "60% C 2s, 29% H 1s"], [279.2, 435.5, 4, "99% C 1s", "DFT's"]], "BEB_cross_section_Å²": {"10 eV": 0.358, "12 eV": 1.08, "15 eV": 2.46, "20 eV": 5.04, "30 eV": 8.4, "50 eV": 10.6, "70 eV": 10.7, "100 eV": 10.0, "200 eV": 7.54, "500 eV": 4.24, "1000 eV": 2.53}, "its_peak": {"eV": 62, "Å²": 10.8}, "BEB_rate_coefficient_for_Maxwellian_electrons_m³_per_s": {"kT = 2 eV": 5.4e-16, "kT = 3 eV": 3.5e-15, "kT = 5 eV": 1.9e-14, "kT = 10 eV": 8.8e-14}, "agreement": "Its first level, at 8.67 eV, is 1% above ωB97M-V's vertical ionisation energy. Its peak is 7% above that on Hartree–Fock's levels, and its rate at kT = 3 eV is 3% above theirs."}, "in_ωB97M-V": {"dipole_moment_D": 0.77, "mean_polarisability_Å³": 9.37}, "atoms_in_ωB97X-D3(BJ)_Å": "Ge 0.000 0.000 0.000; H -1.177 -0.771 0.748; C 0.045 0.308 -2.948; C -0.776 -0.287 -1.805; H 0.154 1.390 -2.836; H 1.053 -0.115 -2.972; H -0.413 0.122 -3.925; H -0.909 -1.370 -1.926; H -1.795 0.120 -1.788", "run_times": ["ωB97X-D3(BJ) relaxations of a neutral species, with its vibrations, and its single points in four functionals and with spin–orbit coupling, and its ions at that structure, its Hartree–Fock orbitals and its dipole in small fields, in PySCF (9 atoms): 323 s on 4 vCPUs (AMD EPYC).", "ωB97X-D3(BJ) single points of a neutral and its cation, with the neutral's Hartree–Fock orbitals and G0W0 levels, in PySCF (9 atoms): 39 s on 4 vCPUs (Intel Xeon)."]}